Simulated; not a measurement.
{"formula": "FeSn(PO4)2", "space_group": "P2_1/m", "property": "phonon spectrum", "method": {"name": "harmonic phonons by finite displacements in r²SCAN+U", "program": "The DFT code for the forces and phonopy 4.13 for the interpolation, with our own scripts for the force constants and sums", "known_error": "In our tests of r²SCAN on magnetic insulators, mostly with a U, the highest optical frequency at Γ, without any longitudinal shift, was typically 1% from the measured one and at worst 35% (17 crystals), and the entropy, which lacks the spins' part, up to 22% too low (4)."}, "notes": ["The force constants are from frozen waves at 12 distinct wavevectors, on a superlattice that is at least 15 Å across.", "Its magnetic state has less symmetry than its space group, as has any distortion that comes with it, which can split modes, and where it makes two kinds of one named point, the softer is listed.", "The LO–TO splitting is from Born charges and ε∞ found by perturbation theory with PBEsol+U, on the crystal as relaxed in PBEsol+U, with a U of 3.5 eV on Fe, so the longitudinal modes and the highest frequency are less sure than the rest.", "The optical frequencies at Γ are without the shift of the longitudinal modes.", "The sums over the modes are given whether or not the crystal survives to each temperature, and leave out anharmonicity, thermal expansion and the spins' part.", "An instability between the calculated wavevectors could be missed, as could a weak one to a uniform strain.", "The Debye temperature is that of a Debye spectrum with the same mean frequency, and can lie far from the usual one, which rests on the sound waves.", "The dispersion's lines are in the reciprocal axes of the conventional cell, and run from Γ up to the wave that doubles the primitive cell. A point with * is interpolated, which is least sure for the lowest branches, and can make a real mode imaginary. At ζ = 0 the longitudinal modes have their shift for that direction. The moments make some equivalent directions unlike. Each line is only one of those, and its indices don't say which.", "Wavevectors q are in the reciprocal axes of the conventional cell.", "The values leave out spin–orbit coupling.", "The remaining notes are on the crystal's structure and ground state.", "In our tests on oxides, the gap in r²SCAN with a U missed measured ones by 0.5 eV on average, and was about as often too wide as too narrow.", "r²SCAN+U can choose the wrong magnetic order, or give one to a crystal that really has none."], "structure": {"cell": {"a": 4.945, "b": 5.937, "c": 9.886, "beta": 91.1}, "sites": [["Fe", "2e", 0.0696, 0.25, 0.2262], ["Sn", "2e", 0.4319, 0.25, 0.7233], ["P", "2e", 0.6102, 0.25, 0.4117], ["P", "2e", 0.865, 0.25, 0.9091], ["O", "2e", 0.1643, 0.25, 0.8717], ["O", "2e", 0.3093, 0.25, 0.3898], ["O", "2e", 0.6823, 0.25, 0.5637], ["O", "2e", 0.8418, 0.25, 0.0598], ["O", "4f", 0.2911, 0.5503, 0.1618], ["O", "4f", 0.2476, 0.5443, 0.6567]], "relaxed_in": "r²SCAN+U (U = 2.5 eV on Fe)", "starting_structure": "a calculated one from the Materials Project"}, "values": {"has_imaginary_modes": false, "highest_frequency_cm-1": 1275, "optical_frequencies_at_gamma_cm-1": [66, 87, 128, 129, 132, 143, 143, 148, 158, 163, 166, 182, 182, 194, 198, 200, 211, 215, 225, 229, 243, 285, 286, 297, 302, 303, 305, 314, 322, 331, 340, 354, 365, 366, 372, 454, 458, 487, 505, 507, 509, 518, 536, 552, 564, 566, 577, 579, 583, 646, 650, 667, 678, 892, 900, 931, 937, 940, 941, 944, 956, 1009, 1055, 1064, 1079, 1146, 1152, 1165, 1245], "highest_longitudinal_frequency_at_gamma_cm-1": 1273, "frequencies_at_zone_boundary_cm-1": {"q = (0, 0, 1/2)": [41, 43, 47, 63, 94, 108, 130, 134, 137, 150, 152, 155, 169, 173, 180, 180, 189, 197, 199, 214, 218, 223, 226, 240, 264, 280, 300, 304, 308, 312, 320, 322, 336, 353, 356, 371, 381, 400, 453, 459, 490, 499, 507, 512, 527, 536, 552, 564, 569, 575, 579, 584, 647, 650, 673, 682, 895, 896, 936, 938, 939, 942, 953, 953, 1009, 1061, 1067, 1124, 1147, 1164, 1187, 1275], "q = (1/2, 0, 1/2)": [63, 80, 84, 106, 112, 125, 126, 135, 146, 153, 155, 159, 163, 167, 178, 178, 198, 201, 214, 220, 221, 225, 232, 239, 271, 276, 289, 293, 298, 303, 315, 320, 339, 341, 353, 356, 362, 384, 454, 464, 499, 504, 509, 510, 524, 537, 549, 562, 562, 566, 578, 598, 654, 655, 673, 695, 899, 903, 928, 932, 934, 943, 947, 957, 1018, 1040, 1108, 1147, 1159, 1160, 1179, 1215], "q = (0, 1/2, 0)": [77, 77, 81, 81, 111, 111, 123, 123, 149, 149, 171, 171, 186, 186, 191, 191, 201, 201, 218, 218, 222, 222, 227, 227, 274, 274, 288, 288, 309, 309, 316, 316, 340, 340, 357, 357, 372, 372, 454, 454, 498, 498, 505, 505, 533, 533, 562, 563, 573, 573, 581, 581, 653, 653, 669, 669, 917, 917, 934, 934, 948, 948, 979, 979, 1043, 1043, 1072, 1072, 1146, 1146, 1194, 1194], "q = (1/2, 0, 0)": [83, 83, 94, 105, 117, 124, 136, 140, 147, 149, 151, 153, 162, 162, 176, 182, 189, 200, 204, 209, 225, 226, 232, 240, 260, 284, 287, 294, 294, 297, 312, 320, 335, 339, 358, 374, 378, 383, 452, 466, 493, 500, 509, 514, 526, 536, 550, 562, 564, 566, 572, 599, 652, 657, 678, 692, 901, 901, 929, 931, 938, 939, 949, 952, 1015, 1041, 1121, 1128, 1160, 1170, 1193, 1200], "q = (0, 1/2, 1/2)": [84, 84, 99, 99, 108, 108, 117, 117, 159, 159, 173, 173, 184, 184, 192, 192, 198, 198, 203, 203, 216, 216, 223, 223, 271, 271, 294, 294, 308, 308, 314, 314, 342, 343, 365, 365, 374, 374, 454, 454, 496, 496, 504, 504, 539, 539, 560, 561, 573, 573, 578, 578, 652, 652, 670, 670, 923, 923, 930, 930, 949, 949, 963, 963, 1052, 1052, 1072, 1072, 1152, 1152, 1193, 1193], "q = (1/2, 1/2, 0)": [95, 95, 112, 112, 123, 124, 146, 146, 162, 162, 167, 168, 171, 171, 175, 175, 199, 199, 208, 208, 216, 216, 232, 232, 266, 266, 277, 277, 309, 309, 314, 314, 330, 330, 370, 370, 385, 385, 458, 458, 499, 499, 507, 507, 533, 533, 554, 554, 569, 569, 587, 587, 651, 651, 679, 679, 921, 921, 925, 925, 944, 944, 953, 953, 1031, 1031, 1121, 1121, 1164, 1164, 1184, 1184], "q = (1/2, 1/2, 1/2)": [96, 96, 103, 103, 120, 120, 135, 135, 160, 160, 167, 167, 180, 180, 186, 186, 200, 200, 205, 205, 215, 215, 236, 237, 271, 271, 284, 284, 302, 302, 318, 318, 334, 334, 356, 356, 382, 382, 459, 459, 499, 500, 507, 507, 533, 533, 554, 554, 570, 570, 588, 588, 650, 650, 680, 680, 919, 919, 931, 931, 941, 941, 954, 954, 1030, 1030, 1123, 1123, 1157, 1157, 1189, 1189]}, "dispersion_cm-1": {"(ζ, 0, 0)": {"ζ = 0": [0, 0, 0, 66, 87, 128, 129, 132, 143, 147, 148, 161, 163, 166, 182, 182, 194, 200, 201, 211, 215, 225, 243, 249, 286, 288, 299, 302, 303, 305, 314, 322, 331, 340, 354, 365, 372, 389, 454, 458, 487, 505, 507, 514, 522, 536, 552, 564, 567, 577, 579, 584, 650, 659, 677, 685, 892, 900, 931, 940, 940, 941, 950, 956, 1009, 1064, 1073, 1107, 1146, 1165, 1191, 1246], "ζ = 1/4*": [46, 51, 75, 96, 107, 122, 129, 131, 143, 148, 153, 160, 163, 170, 172, 185, 195, 202, 206, 208, 219, 222, 237, 242, 270, 287, 294, 295, 298, 301, 312, 321, 335, 342, 356, 369, 379, 382, 453, 462, 492, 502, 508, 513, 524, 536, 552, 563, 564, 568, 576, 592, 650, 662, 676, 693, 897, 902, 930, 936, 937, 941, 949, 954, 1012, 1050, 1097, 1121, 1154, 1165, 1193, 1224], "ζ = 1/2": [83, 83, 94, 105, 117, 124, 136, 140, 147, 149, 151, 153, 162, 162, 176, 182, 189, 200, 204, 209, 225, 226, 232, 240, 260, 284, 287, 294, 294, 297, 312, 320, 335, 339, 358, 374, 378, 383, 452, 466, 493, 500, 509, 514, 526, 536, 550, 562, 564, 566, 572, 599, 652, 657, 678, 692, 901, 901, 929, 931, 938, 939, 949, 952, 1015, 1041, 1121, 1128, 1160, 1170, 1193, 1200]}, "(0, ζ, 0)": {"ζ = 0": [0, 0, 0, 66, 87, 128, 129, 132, 143, 143, 148, 158, 163, 178, 182, 194, 198, 200, 209, 215, 225, 227, 229, 244, 285, 286, 297, 302, 303, 305, 314, 330, 331, 340, 354, 365, 366, 375, 454, 463, 487, 505, 509, 511, 518, 552, 556, 564, 566, 577, 579, 583, 646, 650, 667, 677, 900, 929, 937, 940, 941, 944, 956, 1006, 1009, 1055, 1064, 1079, 1146, 1152, 1165, 1245], "ζ = 1/4*": [41, 44, 64, 84, 113, 117, 123, 126, 137, 142, 163, 172, 173, 180, 189, 193, 201, 205, 208, 215, 221, 225, 226, 240, 281, 285, 286, 286, 307, 310, 316, 328, 334, 340, 356, 361, 367, 374, 454, 458, 490, 505, 508, 511, 518, 546, 558, 563, 569, 577, 579, 583, 649, 653, 666, 675, 905, 926, 932, 939, 943, 953, 960, 994, 1025, 1053, 1067, 1077, 1145, 1150, 1172, 1227], "ζ = 1/2": [77, 77, 81, 81, 111, 111, 123, 123, 149, 149, 171, 171, 186, 186, 191, 191, 201, 201, 218, 218, 222, 222, 227, 227, 274, 274, 288, 288, 309, 309, 316, 316, 340, 340, 357, 357, 372, 372, 454, 454, 498, 498, 505, 505, 533, 533, 562, 563, 573, 573, 581, 581, 653, 653, 669, 669, 917, 917, 934, 934, 948, 948, 979, 979, 1043, 1043, 1072, 1072, 1146, 1146, 1194, 1194]}, "(0, 0, ζ)": {"ζ = 0": [0, 0, 0, 66, 87, 128, 129, 132, 143, 144, 148, 158, 163, 166, 182, 182, 194, 200, 200, 211, 215, 225, 229, 243, 286, 289, 301, 302, 303, 305, 314, 322, 340, 354, 358, 365, 372, 398, 454, 458, 487, 505, 507, 509, 526, 536, 552, 564, 566, 577, 579, 584, 647, 650, 677, 677, 892, 900, 931, 940, 940, 941, 950, 956, 1009, 1064, 1064, 1124, 1146, 1165, 1186, 1273], "ζ = 1/4*": [25, 27, 38, 71, 78, 125, 129, 133, 137, 150, 150, 158, 164, 168, 174, 190, 191, 195, 199, 216, 218, 222, 225, 242, 274, 284, 299, 301, 306, 313, 321, 322, 332, 355, 357, 371, 374, 399, 453, 458, 488, 501, 507, 511, 527, 536, 552, 564, 567, 577, 578, 584, 647, 650, 674, 680, 893, 898, 933, 939, 940, 942, 951, 955, 1009, 1062, 1066, 1124, 1147, 1165, 1187, 1274], "ζ = 1/2": [41, 43, 47, 63, 94, 108, 130, 134, 137, 150, 152, 155, 169, 173, 180, 180, 189, 197, 199, 214, 218, 223, 226, 240, 264, 280, 300, 304, 308, 312, 320, 322, 336, 353, 356, 371, 381, 400, 453, 459, 490, 499, 507, 512, 527, 536, 552, 564, 569, 575, 579, 584, 647, 650, 673, 682, 895, 896, 936, 938, 939, 942, 953, 953, 1009, 1061, 1067, 1124, 1147, 1164, 1187, 1275]}}, "density_of_states": {"bin_width_cm-1": 100, "percent_of_modes": [5, 20, 15, 14, 5, 15, 6, 0, 0, 11, 4, 6, 1]}, "mean_frequency_cm-1": 485, "mean_frequency_by_element_cm-1": {"Fe": 192, "Sn": 204, "P": 639, "O": 519}, "debye_temperature_of_the_mean_frequency_K": 931, "widest_gap_cm-1": 196, "branch_groups": [{"branches": 24, "range_cm-1": [0, 249], "kinetic_energy_percent": {"O": 50, "Fe": 20, "Sn": 18, "P": 11}}, {"branches": 14, "range_cm-1": [259, 405], "kinetic_energy_percent": {"O": 75}}, {"branches": 2, "range_cm-1": [452, 466], "kinetic_energy_percent": {"O": 91}}, {"branches": 12, "range_cm-1": [487, 599], "kinetic_energy_percent": {"O": 79, "P": 18}}, {"branches": 4, "range_cm-1": [646, 696], "kinetic_energy_percent": {"O": 77, "P": 20}}, {"branches": 16, "range_cm-1": [892, 1275], "kinetic_energy_percent": {"O": 70, "P": 30}}], "zero_point_energy_meV_per_atom": 90.3, "vibrational_free_energy_meV_per_atom": {"50 K": 90, "100 K": 89, "200 K": 82, "298 K": 68, "600 K": -6, "1000 K": -154}, "vibrational_entropy_J_per_K_mol_atoms": {"50 K": 0.9, "100 K": 3.9, "200 K": 10.5, "298 K": 16.3, "600 K": 29.7, "1000 K": 41.3}, "isochoric_heat_capacity_J_per_K_mol_atoms": {"50 K": 2.2, "100 K": 6.6, "200 K": 12.7, "298 K": 16.4, "600 K": 21.6, "1000 K": 23.6}, "isochoric_specific_heat_at_298_K_J_per_g_K": 0.539, "mean_on_site_force_constant_N_per_m": {"Fe": 161, "Sn": 423, "P": 998, "O": 350}, "rms_displacement_along_one_axis_at_298_K_Å": {"Fe": 0.086, "Sn": 0.068, "P": 0.071, "O": 0.09}, "rms_displacement_along_one_axis_at_0_K_Å": {"Fe": 0.045, "Sn": 0.032, "P": 0.04, "O": 0.057}, "rms_displacement_by_axis_at_298_K_Å": {"Fe": {"a": 0.087, "b": 0.085, "c": 0.085}, "Sn": {"a": 0.068, "b": 0.067, "c": 0.069}, "P": {"a": 0.074, "b": 0.072, "c": 0.066}, "O": {"a": 0.088, "b": 0.094, "c": 0.088}}}, "ground_state": {"method": "r²SCAN+U", "program": "dft", "energy_above_hull_meV_per_atom": 29, "magnetic_order": "antiferromagnetic"}, "notes_on_the_results": {"notes": ["The zone's boundary is listed only where a wave doubles the cell. The softest mode there has 35% of its kinetic energy on O, 33% on Sn, 18% on P and 15% on Fe, and moves the atoms mostly along a.", "The forces are those of its calculated antiferromagnetic order at 0 K."]}, "run_times": {"this_property": ["r²SCAN+U single point, 478 runs (spin-polarised): from 55 s (48 atoms, 4×4×4 k-mesh) to 13 min (96 atoms, 32 k-points) on 16 vCPUs, summing to 34 h.", "PBEsol+U single point, 3 runs (48 atoms, spin-polarised): from 19 s (18 k-points) to 45 s (75 k-points) on 16 vCPUs (Intel Xeon), summing to 89 s.", "PBEsol+U search for the lowest filling of the orbitals (48 atoms, 9 k-points, spin-polarised, light settings): 93 s on 16 vCPUs (Intel Xeon).", "PBEsol+U relaxation (48 atoms, 18 k-points, spin-polarised, 7 steps): 32 s on 16 vCPUs (Intel Xeon).", "PBEsol+U single point with band energies, 2 runs (48 atoms, 75 k-points, spin-polarised): 80 s (bands at 7 k-points) and 3.4 min (bands at 88 k-points) on 16 vCPUs (Intel Xeon).", "PBEsol+U DFPT permittivity and Born charges with their ground state (48 atoms, 45 k-points, 96-point k-mesh for the field's response in a reduced basis, spin-polarised): 24 min on 32 vCPUs (Intel Xeon).", "phonopy, phonon spectrum and thermal properties from given force constants (24 atoms): 12 s on 4 vCPUs (AMD EPYC).", "phonopy, phonon density of states from given force constants (24 atoms): 6 s on 4 vCPUs (AMD EPYC).", "phonopy, phonon dispersion from given force constants (24 atoms): 3 s on 4 vCPUs (AMD EPYC).", "Together these used 553 vCPU-hours."]}}